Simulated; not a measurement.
{"material": "amorphous Ge₂₇As₁₂Se₆₁", "family": "selector and phase-change alloys", "design": {"base": "Se", "second": "As", "second_percent": 12, "third": "Ge", "third_percent": 27, "fourth": null, "fourth_percent": 0}, "nominal_atomic_percent": {"As": 12.0, "Ge": 27.0, "Se": 61.0}, "method": "One cell of this glass, which learned potentials quenched from the melt and DFT then relaxed. One cell's values scatter about the glass's. The melts were cooled under a load, which was chosen to bring six trial glasses near their measured densities. So fast a quench leaves more disorder than a real glass has, and the composition may really crystallise or unmix. VASP then calculated the cells in r²SCAN+rVV10 at one k-point, without spin. A cell counts as relaxed if no force is over 0.15 eV/Å. A learned potential proposes how the ions follow a strain or a field, and directions in which it slides are pinned. That can leave one cell's modulus a fifth too high. The moduli are Voigt's averages, an upper bound. Neighbours are counted within 0.4 Å of the sum of their covalent radii but not across four-membered rings, and their means are over the atoms. The mean bond length averages each kind of bond's median. The formation energy is from the elements' crystals and molecules, whose runs had their own cutoff and k-meshes, with no correction. The electrons' responses are plain r²SCAN's. The spectrum is of independent electrons on a finer mesh, with the empty bands raised by HSE06's shift. Tauc's line is fitted where α is 100,000 to 400,000 per cm. The index is at 1550 nm, from that spectrum alone. The index leaves out the defects' absorption, below the Tauc gap or under 0.25 eV in r²SCAN. A nearly gapless cell's index can be a fifth from the others'.", "check_against_measurements": {"summary": "Against measurements on chalcogenide films and glasses, this method's mean error, and its root-mean-square error in a change, were: density 3% low and 4% (32 cases, and 1 with no value); Young's modulus 14% low and 20% (32 cases); index 7% high and 11% (18 cases); dielectric constant κ 4% high and 24% (8 cases, and 2 with no value); Tauc gap 22% low and 29% (27 cases). Over amorphous materials of all sorts, they were 1% high and 2% for 50 bond lengths, and 1% high and 13% for 53 coordination numbers. Between like materials the Tauc gap did no better than predicting no change. There were too few cases to judge dielectric constant κ. No formation energy or thermal conductivity was compared.", "properties": {"density": {"bar": "met", "least_change_taken_as_resolved": "10%"}, "Young's modulus": {"bar": "missed, with an error in a change of 20%, against a bar of 13% and 44% for predicting no change", "least_change_taken_as_resolved": "22%"}, "refractive index": {"bar": "missed, with an error in a change of 11%, against a bar of 3.5% and 22% for predicting no change", "least_change_taken_as_resolved": "13%"}, "mean bond length": {"bar": "missed, with an error in a change of 2.7% among films, against a bar of 2% and 22% for predicting no change", "least_change_taken_as_resolved": "4%"}, "mean coordination number": {"bar": "missed, with an error in a change of 13% (15% among films), against a bar of 10% and 69% for predicting no change", "least_change_taken_as_resolved": "17%"}}, "failed": {"Tauc gap, between like materials": "an error in a change of 29%, against a bar of 9% and 24% for predicting no change"}}, "atoms_in_the_cell": {"As": 12, "Ge": 27, "Se": 61}, "density_g_per_cm3": 4.35, "youngs_modulus_gpa": 20.976, "mean_coordination": 2.64, "mean_bond_length_angstrom": 2.403, "formation_energy_ev_per_atom": -0.151, "static_dielectric_constant": 9.437, "refractive_index": 2.683, "tauc_gap_ev": 1.539, "bulk_modulus_gpa": 15.208, "shear_modulus_gpa": 8.257, "electronic_dielectric_constant": 7.012, "hse06_gap_between_levels_at_gamma_ev": 1.145, "failures": [], "structure_from_the_learned_potential": {"cubic_cell_side_angstrom": 14.332, "positions_angstrom": {"As": [[0.486, 2.739, 11.98], [10.15, 3.009, 7.625], [9.273, 12.295, 4.733], [4.611, 5.392, 10.37], [4.606, 0.019, 10.67], [8.949, 3.018, 2.873], [0.686, 10.449, 1.541], [13.903, 11.233, 3.695], [1.977, 9.685, 9.235], [10.535, 13.196, 7.799], [9.255, 3.1, 13.028], [0.865, 10.89, 7.265]], "Ge": [[7.974, 5.581, 8.728], [11.005, 10.42, 1.36], [13.499, 0.029, 9.596], [8.306, 10.152, 3.781], [6.904, 8.096, 10.995], [12.573, 8.439, 13.835], [5.227, 14.264, 5.623], [13.29, 8.025, 8.604], [1.358, 7.317, 0.452], [0.27, 2.17, 0.934], [4.891, 7.707, 4.028], [8.243, 4.139, 0.749], [8.077, 1.053, 6.313], [6.033, 1.656, 13.702], [5.125, 11.28, 10.129], [1.886, 13.624, 2.186], [0.434, 4.871, 3.154], [5.571, 6.333, 0.115], [8.642, 6.508, 3.22], [11.234, 13.591, 11.353], [9.42, 1.094, 0.081], [0.792, 3.079, 8.506], [10.437, 7.461, 11.166], [2.269, 4.102, 13.042], [14.009, 5.444, 6.43], [2.232, 5.629, 6.354], [3.589, 9.339, 7.418]], "Se": [[10.443, 11.17, 6.462], [10.731, 1.63, 1.966], [7.423, 13.045, 6.315], [4.22, 7.069, 6.753], [12.927, 13.363, 7.546], [7.366, 2.282, 11.852], [13.806, 3.06, 6.53], [10.261, 1.648, 5.591], [13.336, 6.285, 4.365], [13.537, 9.277, 6.631], [8.886, 4.876, 6.674], [8.531, 6.534, 0.78], [13.518, 12.849, 11.416], [5.027, 9.383, 11.601], [5.794, 3.842, 0.715], [5.567, 10.586, 7.905], [1.331, 0.885, 9.171], [2.932, 3.918, 7.882], [8.797, 8.954, 12.078], [4.181, 0.343, 13.108], [6.011, 9.929, 4.239], [10.321, 4.857, 3.557], [0.46, 8.598, 13.031], [2.762, 11.601, 1.407], [2.496, 3.091, 0.857], [3.835, 14.122, 7.339], [9.724, 5.332, 10.357], [0.694, 13.265, 4.227], [1.131, 7.475, 9.401], [1.877, 8.514, 2.4], [14.03, 4.256, 10.305], [13.051, 2.865, 13.587], [2.652, 4.955, 4.049], [7.296, 0.502, 1.007], [14.176, 5.59, 0.936], [11.698, 6.446, 12.88], [11.914, 12.217, 2.613], [3.956, 3.377, 11.484], [11.673, 1.394, 10.378], [9.633, 8.288, 4.464], [11.543, 10.507, 13.358], [0.384, 14.218, 0.461], [3.108, 12.434, 10.631], [13.96, 2.62, 3.16], [2.575, 10.413, 5.591], [3.107, 6.375, 13.386], [7.248, 7.833, 8.649], [4.95, 13.16, 3.544], [3.807, 0.655, 2.548], [10.003, 13.371, 13.362], [8.628, 10.405, 1.417], [6.088, 4.13, 8.978], [12.156, 8.383, 1.841], [6.53, 5.84, 4.016], [12.302, 6.011, 7.944], [11.656, 9.1, 9.934], [8.379, 1.645, 8.575], [6.634, 13.019, 10.618], [6.287, 2.058, 5.191], [6.452, 5.948, 12.052], [10.019, 12.147, 9.911]]}}, "structure_relaxed_by_dft": {"cubic_cell_side_angstrom": 14.31, "positions_angstrom": {"As": [[0.411, 2.21, 11.856], [10.184, 3.022, 7.653], [9.272, 12.275, 4.712], [4.545, 5.384, 10.493], [4.6, 0.149, 10.656], [8.905, 2.949, 2.869], [0.678, 10.486, 1.645], [13.85, 11.276, 3.822], [2.039, 9.743, 9.203], [10.515, 13.145, 7.86], [9.263, 3.119, 13.023], [0.936, 10.888, 7.159]], "Ge": [[7.944, 5.541, 8.773], [10.989, 10.408, 1.368], [13.513, 14.279, 9.637], [8.326, 10.131, 3.753], [6.901, 8.098, 11.036], [12.626, 8.457, 13.813], [5.174, 14.274, 5.501], [13.329, 7.991, 8.627], [1.516, 7.371, 0.479], [0.256, 2.205, 0.882], [4.935, 7.681, 4.114], [8.205, 4.15, 0.761], [8.003, 1.104, 6.376], [6.029, 1.701, 13.731], [5.234, 11.333, 10.007], [1.874, 13.671, 2.268], [0.384, 4.932, 3.093], [5.472, 6.488, 0.225], [8.714, 6.482, 3.219], [11.142, 13.495, 11.322], [9.437, 1.09, 0.062], [0.819, 2.909, 8.388], [10.472, 7.448, 11.155], [1.758, 4.198, 12.72], [13.984, 5.377, 6.4], [2.2, 5.572, 6.326], [3.634, 9.283, 7.387]], "Se": [[10.3, 11.124, 6.503], [10.743, 1.63, 1.96], [7.352, 13.088, 6.287], [4.179, 6.96, 6.928], [12.913, 13.141, 7.633], [7.344, 2.336, 11.868], [13.748, 2.996, 6.443], [10.227, 1.613, 5.654], [13.261, 6.297, 4.387], [13.546, 9.288, 6.662], [8.853, 4.866, 6.697], [8.699, 6.504, 0.809], [13.414, 12.731, 11.442], [5.096, 9.523, 11.566], [5.773, 3.833, 0.726], [5.624, 10.571, 7.792], [1.374, 0.677, 8.947], [2.938, 3.781, 7.73], [8.833, 8.95, 12.068], [4.27, 0.26, 13.091], [6.014, 9.917, 4.132], [10.306, 4.759, 3.636], [0.551, 8.709, 13.095], [2.777, 11.59, 1.673], [2.394, 3.119, 0.642], [3.53, 14.013, 6.964], [9.724, 5.31, 10.384], [0.666, 13.278, 4.342], [1.196, 7.52, 9.441], [1.778, 8.51, 2.539], [14.047, 3.922, 10.234], [12.964, 2.648, 13.482], [2.611, 5.016, 3.984], [7.341, 0.525, 1.04], [14.215, 5.661, 0.87], [11.811, 6.452, 12.82], [11.788, 12.174, 2.748], [3.794, 3.403, 11.478], [11.586, 1.28, 10.258], [9.684, 8.292, 4.459], [11.57, 10.535, 13.359], [0.313, 14.17, 0.582], [3.197, 12.453, 10.516], [13.906, 2.688, 3.107], [2.64, 10.271, 5.495], [3.348, 6.812, 13.398], [7.234, 7.796, 8.684], [5.135, 13.375, 3.315], [3.781, 0.811, 2.428], [9.829, 13.325, 13.283], [8.613, 10.402, 1.398], [6.057, 4.129, 9.088], [12.146, 8.373, 1.834], [6.582, 5.85, 4.02], [12.372, 5.943, 8.016], [11.645, 9.085, 9.879], [8.405, 1.666, 8.639], [6.669, 13.166, 10.395], [6.174, 2.168, 5.376], [6.431, 5.999, 12.144], [9.919, 12.02, 9.908]]}}, "run_times": ["melt and quench on a learned NEP in LAMMPS, and an anneal on PET-MAD-S 1.6, 6 runs (100 atoms): 700 to 1,049 s each on 4 vCPUs (AMD EPYC, Intel Xeon).", "r²SCAN+rVV10 relaxation in VASP, 6 runs (100 atoms): 623 to 1,488 s each on 16 vCPUs (AMD EPYC, Intel Xeon).", "r²SCAN response to a field in VASP, 4 runs (100 atoms): 1,444 to 2,426 s each on 16 vCPUs (AMD EPYC).", "r²SCAN+rVV10 force constants in VASP, 4 runs (100 atoms): 516 to 948 s each on 16 vCPUs (AMD EPYC, Intel Xeon).", "r²SCAN+rVV10 elastic constants in VASP, 6 runs (100 atoms): 927 to 1,323 s each on 16 vCPUs (AMD EPYC, Intel Xeon).", "HSE06 levels in VASP, 4 runs (100 atoms): 214 to 351 s each on 16 vCPUs (AMD EPYC, Intel Xeon).", "r²SCAN optical spectrum in VASP, 4 runs (100 atoms): 509 to 782 s each on 16 vCPUs (AMD EPYC, Intel Xeon)."]}